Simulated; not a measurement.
{"material": "amorphous SiO₂/largely crystalline HfO₂ with an oxide layer of 75% Nb and 25% Sr", "family": "dipole layers between amorphous silica and largely crystalline hafnia", "design": {"dopant": "Sr", "codopant": "Nb", "share": 75}, "added_cations_1e14_per_cm2": {"Nb": 5.44, "Sr": 1.81}, "method": "Learned potentials made this structure. NEP89 quenched the two films, and PET-MAD relaxed them, and then, with every mass set to 25 u, melted the middle of the stack at 5000 K, held it at 3200 K for 4.5 ps, cooled it to 1400 K in 9 ps and then to 100 K, and relaxed it. r²SCAN at 500 eV (PAW, Γ point, dipole correction) then relaxed it for up to 12 steps, towards 0.12 eV/Å. Atoms tagged 0 stayed where the potentials put them, and those tagged 2 moved as one body. The undoped stacks' and crystalline oxides' values were calculated beforehand in the DFT code, with the same PAW files. A threshold shift is the vacuum step of a blank, which is the same stack with a layer of HfO₂, less this stack's.", "check_against_measurements": "This method missed its check: for six elements, differences between mean shifts were 0.32 V off, where 0.25 was allowed and predicting no change gives 0.44. That supports a large change's direction, and not its size. The other quantities are unchecked. No measured shift was compared for Nb. Measured with Sr alone, in other stacks: the most negative of five caps of unknown dose (Kirsch et al., Applied Physics Letters, 2008), whose shifts were 0.25 to 0.6 V in size (Sivasubramani et al., VLSI Symposium 2007).", "limits": "There is no silicon channel, gate metal or fixed charge, and the layer was put at the interface by hand. The potentials have no explicit long-range electrostatics. PET-MAD's energies favour large dipoles more than r²SCAN's do, so it probably exaggerates differences between layers. The slab's free faces can set its gap. The melt's height is fixed by an assumed volume for each oxide, which the added thickness mostly repeats.", "note": "This is one small glass. Its step scatters from glass to glass by 0.6 to 1.2 V, depending on the layer, so only the mean of many is a prediction. A state's shares are as the DFT code divides it among the atoms, and another division would give other shares.", "zero_of_the_shifts": "The blank only adds HfO₂ to HfO₂, which should shift nothing, yet its vacuum step lies 0.26 ± 0.05 V from that of the stack with no layer, for an unknown cause. So the zero of these shifts is unsure by about that much, and those from the blank were mostly more negative than the measured ones.", "threshold_shift_of_all_cells_V": {"mean": -0.516, "standard_error": 0.071, "cells": 128, "mean_from_the_stack_with_no_layer": -0.252}, "r2SCAN": {"vacuum_step_hafnia_less_silica_eV": -0.675, "slab_gap_eV": 3.101, "highest_filled_state_shares": {"O": 0.93, "Si": 0.0, "Hf": 0.06, "Sr": 0.0, "Nb": 0.0}, "lowest_empty_state_shares": {"O": 0.32, "Si": 0.01, "Hf": 0.03, "Sr": 0.0, "Nb": 0.64}, "threshold_shift_V": -0.664, "largest_force_left_eV_per_angstrom": 0.086, "dopants": {"Nb": {"effective_coordination_number": 4.04, "oxygen_bond_angstrom": 1.872, "share_of_its_oxygens_on_Si": 0.44, "share_of_its_oxygens_on_Hf": 0.4}, "Sr": {"effective_coordination_number": 5.0, "oxygen_bond_angstrom": 2.474, "share_of_its_oxygens_on_Si": 0.55, "share_of_its_oxygens_on_Hf": 0.36}}, "Si_O_Si_bridges": 41, "oxygens_on_one_Si": 14, "O_O_bonds": 0}, "structure_from_the_learned_potentials": {"cell_angstrom": [10.5, 10.5, 30.0], "elements": "O Si O O O O Si O O O Si O O O Si O O Si O Si O Si O O O Si O Si Si O Si Si O O O O Si O O O O O Si O O O O O Si Si Si Si O O O O O O O O Si O O Si Si Si O O Si O Si O Hf O O O Hf Hf Hf O O O Hf Hf O O O Hf Hf O O Hf O O O O Hf O O Hf Hf Hf O O O O O O Hf O Hf O O O O O Hf O Hf Hf O Hf O Hf O O O O O O Hf O Hf O O O O O Hf Hf O O O O Sr Nb O O Nb O O O Nb O Nb Nb O Sr O O O O O O O Nb O O O", "tags": "1010111101100101101110101000101111011100001000010010101001000001011011002222222111221221121211111221122211222111212121212121212122112212121112111111111111111111111111111", "positions_angstrom": [[4.435, 1.398, 13.813], [9.276, 6.598, 9.002], [1.43, 10.076, 10.662], [2.996, 5.014, 5.285], [5.737, 1.587, 15.98], [3.695, 10.19, 15.976], [8.16, 6.388, 14.556], [10.317, 8.15, 11.661], [1.563, 6.036, 7.016], [8.641, 6.442, 10.49], [1.044, 9.184, 12.001], [9.256, 2.443, 7.57], [2.486, 1.594, 9.01], [5.478, 9.762, 12.63], [8.118, 1.306, 7.459], [6.477, 9.807, 10.211], [2.895, 6.476, 10.568], [5.619, 5.34, 8.556], [3.584, 0.764, 11.368], [2.764, 0.315, 10.042], [0.176, 2.482, 11.269], [3.418, 9.474, 7.539], [1.627, 5.971, 12.896], [8.483, 7.932, 8.484], [1.958, 1.13, 18.561], [4.455, 5.193, 5.988], [5.246, 6.572, 5.626], [1.819, 4.564, 6.352], [4.865, 0.748, 12.349], [4.248, 5.209, 7.646], [1.799, 1.596, 16.983], [0.863, 3.661, 10.432], [0.266, 10.258, 13.031], [0.355, 5.185, 10.81], [0.328, 7.123, 8.948], [5.207, 7.754, 10.925], [6.215, 8.845, 11.479], [2.358, 3.958, 11.063], [0.644, 3.569, 8.857], [4.739, 2.2, 7.702], [10.146, 8.079, 6.574], [4.772, 8.794, 6.963], [8.919, 7.331, 11.813], [6.522, 4.073, 8.037], [7.016, 1.912, 6.425], [3.622, 9.763, 9.142], [6.17, 6.789, 8.084], [6.04, 1.56, 11.472], [5.922, 2.996, 6.946], [5.887, 7.631, 6.71], [7.052, 0.797, 10.381], [8.675, 8.676, 7.058], [8.494, 0.681, 11.126], [8.685, 10.321, 7.107], [7.623, 8.3, 12.051], [0.257, 4.085, 6.249], [2.465, 3.141, 6.874], [8.972, 6.428, 13.162], [2.119, 8.528, 7.392], [7.323, 1.287, 8.873], [10.026, 3.853, 7.703], [3.101, 0.407, 6.806], [5.366, 3.873, 5.686], [4.45, 6.36, 11.086], [0.922, 7.451, 7.455], [4.252, 1.105, 15.5], [4.351, 6.001, 12.657], [9.201, 5.213, 8.103], [1.851, 5.528, 11.379], [5.281, 5.304, 10.139], [3.167, 1.871, 7.554], [7.318, 8.254, 6.22], [9.755, 2.479, 23.185], [8.4, 9.483, 24.646], [3.149, 5.979, 24.656], [8.4, 5.978, 24.647], [9.768, 5.978, 23.179], [7.098, 4.226, 24.285], [9.768, 9.48, 23.177], [9.898, 0.704, 19.217], [8.929, 5.466, 15.616], [0.691, 5.511, 17.218], [1.853, 7.728, 24.286], [7.105, 7.729, 24.277], [6.801, 3.758, 18.605], [8.341, 0.743, 22.695], [5.95, 2.481, 24.714], [5.582, 9.769, 19.047], [3.11, 4.113, 20.663], [3.092, 4.221, 22.704], [3.823, 4.236, 18.744], [1.845, 0.731, 24.293], [8.264, 0.077, 15.911], [0.493, 3.729, 14.902], [3.222, 6.498, 17.427], [1.902, 9.701, 20.569], [8.124, 7.573, 20.601], [0.697, 2.479, 24.715], [5.62, 4.226, 22.901], [3.189, 0.851, 20.47], [0.068, 5.957, 19.187], [4.515, 5.979, 23.183], [0.372, 4.226, 22.902], [5.96, 5.984, 24.705], [3.176, 2.194, 16.177], [4.975, 4.408, 16.532], [3.104, 7.731, 22.701], [5.619, 0.733, 22.901], [4.503, 2.48, 23.192], [9.588, 2.518, 21.036], [0.418, 2.563, 19.471], [1.357, 7.344, 19.881], [5.961, 9.477, 24.707], [6.987, 5.93, 20.186], [5.63, 7.73, 22.889], [1.138, 3.095, 17.419], [7.098, 0.732, 24.284], [8.808, 2.074, 13.593], [4.515, 9.481, 23.185], [3.141, 7.904, 20.561], [3.141, 2.482, 24.674], [8.254, 0.725, 20.52], [8.342, 4.22, 22.697], [8.009, 4.075, 20.467], [0.708, 5.982, 24.71], [9.492, 5.947, 21.016], [3.149, 9.482, 24.657], [1.345, 4.548, 19.823], [0.371, 0.733, 22.902], [3.09, 0.743, 22.706], [2.981, 8.453, 16.9], [7.274, 0.635, 18.564], [1.847, 4.226, 24.292], [8.392, 2.481, 24.664], [7.135, 2.332, 20.736], [0.382, 7.73, 22.892], [4.555, 0.85, 19.029], [8.355, 7.731, 22.692], [2.71, 4.741, 16.888], [0.342, 9.323, 19.41], [9.527, 9.395, 21.071], [0.707, 9.476, 24.708], [9.379, 7.725, 19.001], [1.833, 2.357, 20.819], [10.296, 9.323, 15.526], [2.853, 6.938, 13.983], [4.295, 2.537, 21.112], [0.869, 0.783, 16.04], [7.468, 1.328, 16.818], [3.943, 6.022, 20.975], [1.826, 7.775, 15.264], [1.206, 8.937, 17.617], [9.736, 1.288, 12.387], [8.013, 7.902, 15.235], [10.063, 4.102, 16.294], [5.552, 4.938, 18.173], [8.689, 2.744, 16.628], [5.115, 4.188, 14.116], [6.6, 6.009, 14.554], [2.309, 8.5, 12.721], [3.981, 8.5, 18.753], [7.064, 9.334, 20.37], [6.353, 6.58, 17.445], [3.024, 5.278, 14.97], [4.413, 9.541, 21.033], [6.2, 7.697, 15.991], [9.455, 4.138, 18.964], [6.027, 9.186, 17.059], [4.473, 7.689, 15.197]]}, "structure_after_r2SCAN": {"cell_angstrom": [10.5, 10.5, 30.0], "elements": "O Si O O O O Si O O O Si O O O Si O O Si O Si O Si O O O Si O Si Si O Si Si O O O O Si O O O O O Si O O O O O Si Si Si Si O O O O O O O O Si O O Si Si Si O O Si O Si O Hf O O O Hf Hf Hf O O O Hf Hf O O O Hf Hf O O Hf O O O O Hf O O Hf Hf Hf O O O O O O Hf O Hf O O O O O Hf O Hf Hf O Hf O Hf O O O O O O Hf O Hf O O O O O Hf Hf O O O O Sr Nb O O Nb O O O Nb O Nb Nb O Sr O O O O O O O Nb O O O", "tags": "1010111101100101101110101000101111011100001000010010101001000001011011002222222111221221121211111221122211222111212121212121212122112212121112111111111111111111111111111", "positions_angstrom": [[4.71, 1.485, 13.688], [9.276, 6.598, 9.002], [1.494, 10.147, 10.693], [2.996, 5.014, 5.285], [6.228, 1.689, 15.714], [4.177, 10.292, 15.845], [8.529, 6.388, 14.486], [10.398, 8.209, 11.578], [1.563, 6.036, 7.016], [8.692, 6.424, 10.493], [1.123, 9.218, 12.008], [9.256, 2.443, 7.57], [2.486, 1.594, 9.01], [5.614, 9.766, 12.557], [8.118, 1.306, 7.459], [6.785, 9.766, 10.228], [3.044, 6.536, 10.561], [5.619, 5.34, 8.556], [3.722, 0.799, 11.316], [2.819, 0.342, 10.05], [0.348, 2.549, 11.322], [3.418, 9.474, 7.539], [1.896, 5.908, 12.887], [8.483, 7.932, 8.484], [2.506, 1.257, 18.336], [4.455, 5.193, 5.988], [5.246, 6.572, 5.626], [1.819, 4.564, 6.352], [5.029, 0.763, 12.259], [4.248, 5.209, 7.646], [2.295, 1.648, 16.742], [0.975, 3.702, 10.413], [0.331, 10.285, 13.032], [0.502, 5.234, 10.814], [0.328, 7.123, 8.948], [5.382, 7.787, 10.811], [6.393, 8.823, 11.465], [2.512, 3.997, 10.92], [0.644, 3.569, 8.857], [4.739, 2.2, 7.702], [10.146, 8.079, 6.574], [4.772, 8.794, 6.963], [9.067, 7.322, 11.791], [6.522, 4.073, 8.037], [7.016, 1.912, 6.425], [3.622, 9.763, 9.142], [6.17, 6.789, 8.084], [6.202, 1.555, 11.4], [5.922, 2.996, 6.946], [5.887, 7.631, 6.71], [7.249, 0.79, 10.386], [8.675, 8.676, 7.058], [8.713, 0.788, 11.078], [8.685, 10.321, 7.107], [7.735, 8.218, 12.128], [0.257, 4.085, 6.249], [2.465, 3.141, 6.874], [9.288, 6.36, 13.067], [2.119, 8.528, 7.392], [7.323, 1.287, 8.873], [10.026, 3.853, 7.703], [3.101, 0.407, 6.806], [5.366, 3.873, 5.686], [4.601, 6.421, 11.046], [0.922, 7.451, 7.455], [4.715, 1.204, 15.358], [4.61, 6.084, 12.616], [9.201, 5.213, 8.103], [2.018, 5.544, 11.342], [5.36, 5.287, 10.141], [3.167, 1.871, 7.554], [7.318, 8.254, 6.22], [10.391, 2.615, 22.928], [9.036, 9.619, 24.388], [3.786, 6.115, 24.398], [9.036, 6.115, 24.389], [10.404, 6.114, 22.921], [7.735, 4.362, 24.027], [10.404, 9.616, 22.919], [10.484, 0.823, 18.982], [9.228, 5.429, 15.549], [1.154, 5.576, 16.9], [2.489, 7.865, 24.028], [7.741, 7.866, 24.019], [7.501, 3.954, 18.336], [8.978, 0.879, 22.438], [6.586, 2.617, 24.456], [6.165, 9.884, 18.82], [3.718, 4.234, 20.414], [3.728, 4.358, 22.447], [4.536, 4.243, 18.56], [2.482, 0.867, 24.035], [8.752, 0.12, 15.591], [0.7, 3.68, 14.531], [3.701, 6.574, 17.378], [2.524, 9.828, 20.352], [8.742, 7.698, 20.362], [1.334, 2.615, 24.457], [6.257, 4.363, 22.643], [3.785, 0.994, 20.228], [0.67, 6.101, 18.892], [5.152, 6.116, 22.925], [1.008, 4.363, 22.645], [6.596, 6.12, 24.448], [3.682, 2.31, 16.039], [5.557, 4.542, 16.321], [3.74, 7.867, 22.443], [6.256, 0.869, 22.643], [5.14, 2.617, 22.934], [10.2, 2.646, 20.789], [0.993, 2.679, 19.212], [1.945, 7.454, 19.692], [6.597, 9.614, 24.449], [7.625, 6.06, 20.01], [6.267, 7.867, 22.631], [1.563, 3.121, 17.11], [7.735, 0.868, 24.026], [8.804, 2.174, 13.527], [5.151, 9.617, 22.927], [3.745, 8.015, 20.317], [3.778, 2.618, 24.416], [8.84, 0.85, 20.269], [8.979, 4.356, 22.439], [8.634, 4.212, 20.236], [1.345, 6.119, 24.452], [10.158, 6.073, 20.748], [3.785, 9.618, 24.399], [2.123, 4.672, 19.213], [1.008, 0.87, 22.644], [3.727, 0.879, 22.448], [3.514, 8.535, 16.739], [7.85, 0.71, 18.311], [2.483, 4.362, 24.034], [9.028, 2.617, 24.407], [7.748, 2.465, 20.462], [1.018, 7.866, 22.634], [5.126, 0.954, 18.771], [8.991, 7.868, 22.434], [3.171, 4.813, 16.954], [0.945, 9.454, 19.235], [10.128, 9.517, 20.833], [1.344, 9.613, 24.45], [9.985, 7.845, 18.737], [2.421, 2.547, 20.563], [10.756, 9.318, 15.47], [3.14, 6.88, 13.95], [4.901, 2.67, 20.853], [1.413, 0.811, 15.779], [7.961, 1.346, 16.538], [4.556, 6.147, 20.71], [2.236, 7.785, 15.251], [1.767, 9.071, 17.455], [9.867, 1.382, 12.433], [8.494, 7.916, 15.12], [10.511, 4.107, 16.038], [6.173, 5.052, 17.93], [9.212, 2.722, 16.492], [5.511, 4.219, 13.978], [6.948, 6.123, 14.434], [2.365, 8.499, 12.707], [4.576, 8.612, 18.519], [7.676, 9.44, 20.13], [6.79, 6.816, 17.312], [3.392, 5.296, 14.952], [5.032, 9.674, 20.772], [6.629, 7.836, 15.789], [10.099, 4.269, 18.762], [6.545, 9.388, 16.778], [4.851, 7.753, 15.077]]}, "run_times": ["melt and quench of 2 cells with the learned potential PET-MAD, 64 runs (169 atoms): 2,205 to 4,944 s each on 4 vCPUs (AMD EPYC, Intel Xeon).", "r²SCAN relaxation, 128 runs (169 atoms): 111 to 1,099 s each on 16 vCPUs (AMD EPYC, Intel Xeon).", "HSE06 single point, 4 runs (169 atoms): 455 to 618 s each on 16 vCPUs (AMD EPYC)."]}